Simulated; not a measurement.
{"formula": "ScAgGe", "space_group": "P-6m2", "property": "optical response and colour of a metal", "method": {"name": "r²SCAN", "program": "dft", "known_error": "In our tests on 21 metals, its reflectance near 633 nm missed the measured one by 4 percentage points in the median, but by 19 to 28 in copper, TiN and AuAl₂, and in an earlier test by 38 in VN."}, "notes": ["The spectrum is that of independent particles, without local fields or spin–orbit coupling. The free electrons' damping isn't calculated, but taken as 0.1 eV. The transitions between bands are smeared by 0.1 eV, and their lifetimes, which would smooth peaks and dips, are left out.", "A reflectance is a flat surface's at normal incidence, and the colour is that of its mirror reflection in daylight. They and ε are means over polarisations. The film is free-standing and has that mean ε, and the sunlight is AM1.5G. The sphere is far smaller than the wavelength, and a value for a range is a mean over photon energy. The dip is the lowest clear local minimum from 390 to 750 nm, and its place is only rough.", "r²SCAN puts the filled d bands of Ag too high, so any transitions from them begin too low, in a true metal by some tenths of an eV.", "The lowest plasmon is taken as the first energy at which ε₁ rises through zero with an ε₂ under 2, or under 5 if that zero is sharp. The strongest peak of energy loss can lie far higher. Over 8 eV ε₁ often grazes zero, so the plasmon can be many eV wide, and another zero could have counted. Its energy hasn't been tested against measurement."], "values": {"unscreened_plasma_energy_of_free_electrons_eV": 1.56, "least_unscreened_plasma_energy_over_polarisations_eV": 1.01, "polarisation_of_plasmon_and_onset": "across c", "lowest_plasmon_eV": 13.81, "interband_onset_eV": 0.4, "reflectance_percent": {"450 nm": 51, "550 nm": 51, "633 nm": 48, "650 nm": 47}, "permittivity_at_633_nm": {"ε1": 12, "ε2": 15}, "dip_in_reflectance": {"wavelength_nm": 660, "reflectance_percent": 47}, "interband_ε2": {"0.5 eV": 2.6, "0.75 eV": 17, "1 eV": 30, "1.25 eV": 26, "1.5 eV": 29, "2 eV": 16, "3 eV": 19, "5 eV": 8.1}, "colour_CIELAB": {"L*": 77, "a*": 0, "b*": 0, "C*": 1}, "sunlight_absorbed_by_an_opaque_piece_percent": 48, "daylight_through_a_10_nm_film_percent": 21, "width_of_hyperbolic_range_eV": 0.0, "absorption_of_a_small_sphere_in_water_um2_per_um3": {"400 to 700 nm": 11, "700 to 1350 nm": 4.0}, "mean_interband_ε2_from_800_to_2500_nm": 24}, "structure": {"cell": {"a": 4.342, "c": 6.892}, "sites": [["Sc", "1a", 0, 0, 0], ["Sc", "1b", 0, 0, 0.5], ["Ag", "2h", "1/3", "2/3", 0.205], ["Ge", "2i", "2/3", "1/3", 0.298]], "relaxed_in": "r²SCAN", "starting_structure": "a guess, made by putting other elements into a known structure and scaling its cell"}, "ground_state": {"method": "r²SCAN", "program": "dft", "energy_above_hull_meV_per_atom": 120, "magnetic_order": "none"}, "notes_on_the_results": {"notes": ["The free electrons' plasma energy is 1.56 eV (1.8 across c and 1.0 along c). The plasmon is given for light polarised across c, where the crystal conducts best. That polarisation's ε₁ first rises through zero at 0.30 eV, but with an ε₂ of 11 that is too damped to count as a plasmon. The lowest zero that is sharp, or has little loss, is the plasmon at 13.81 eV. By axis, the lowest plasmons are: none under 8 eV (a zero at 0.30 eV is too damped) across c and 6.38 eV (a zero at 0.14 eV is too damped) along c.", "Up to 8 eV, the mean ε₂ of the transitions between bands has local peaks of 39 at 1.4 eV, 22 at 2.4 eV and 6.3 at 6.8 eV. For light polarised across c, the ε₂ of the transitions between bands first reaches 1 at 0.40 eV. A clear window, in which it stays under 1 just above the plasmon, is looked for only where the plasmon lies under 5 eV.", "At 633 nm, by axis, ε is 19 + 12i across c and −2.4 + 22i along c. Depending on the polarisation, it reflects 44% across c and 57% along c, a contrast of 14 points by the unrounded values.", "The absorption of a small sphere of it in water has no strong, clear peak between 0.5 and 5 eV, but rises to 66 μm² per μm³ by 5 eV. The sphere's plasmon needs ε₁ near −3.5 and a small ε₂.", "From 2.52 eV to 3.61 eV, ε₁ is negative for one polarisation and positive for another, and that is the widest of several such stretches. But to count as hyperbolic it has to be larger in size than ε₂ in both, and no such range is 0.05 eV wide. Within that stretch it comes nearest at 3.44 eV, where ε is 2.1 + 17i across c and −2.6 + 11i along c.", "The remaining notes are on the crystal's structure and ground state.", "The crystal lies 120 meV per atom above another structure of this formula, one from the Materials Project in space group P-62m."]}, "run_times": {"this_property": ["r²SCAN single point with independent-particle optics (6 atoms, 700 k-points, 89 bands, k·p interpolation between the k-points): 35 s on 4 vCPUs (AMD EPYC)."]}}